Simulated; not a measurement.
{"formula": "MgNi6P4", "space_group": "P-6m2", "property": "Bader charges", "method": {"name": "r²SCAN, with Bader's analysis of the density", "program": "our DFT code", "known_error": "In our tests on over 100 crystals, our DFT code's and VASP's mean charges of an element differed by 0.01 e in the median, and by about 0.3 e at most, in perchlorates, where our DFT code's match a calculation with all the electrons."}, "notes": ["Sites are numbered by element in the order of the structure's list, and are given only where an element's atoms differ by 0.05 e or more.", "A Bader charge is not an oxidation state: in a salt it's usually smaller, and in an alloy it also counts how the atoms share the space.", "Our own script averages the atoms' charges, and gives any maximum of the density on a bond between two like atoms of a non-metal or metalloid to those atoms.", "Electrons between the atoms, as in an electride, count as an atom's unless the density has a maximum there."], "structure": {"cell": {"a": 6.623, "c": 3.415}, "sites": [["Mg", "1a", 0, 0, 0], ["Ni", "3j", 0.5369, 0.4631, 0], ["Ni", "3k", 0.1982, 0.8018, 0.5], ["P", "1c", "1/3", "2/3", 0], ["P", "3k", 0.8173, 0.1827, 0.5]], "relaxed_in": "r²SCAN", "starting_structure": "a calculated one from the Alexandria database"}, "values": {"mean_charges_e": {"Mg": 1.68, "Ni": 0.15, "P": -0.64}, "charges_of_unlike_sites_e": {"Ni1": 0.25, "Ni2": 0.04, "P1": -0.56, "P2": -0.66}, "mean_basin_volumes_Å3": {"Mg": 5.4, "Ni": 10.6, "P": 15.2}}, "ground_state": {"method": "r²SCAN", "program": "our DFT code", "energy_above_hull_meV_per_atom": 26, "magnetic_order": "none"}, "run_times": {"this_property": ["Our DFT code, r²SCAN single point with Bader charges (11 atoms, 960 k-points): 51 s on 4 vCPUs (AMD EPYC)."]}}